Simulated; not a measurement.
{"formula": "SnTaSe2", "space_group": "P6_3/mmc", "property": "relaxed structure and formation energy", "method": {"name": "r²SCAN", "program": "dft", "known_error": "On compounds other than oxides and halides in our tests, it missed measured formation enthalpies by 0.06 eV per atom and volumes by 1.6% on average. Its competing phases and elements may have used any of our builds. Put on one zero, their energies agreed within 0.13 meV per atom in nine of ten, but about one magnetic run in fifty ended in another state."}, "notes": ["A learned potential took the relaxation's first steps, and DFT finished it. No distortion of lower symmetry was looked for, except any that an order of spins or orbitals brings, so the crystal may be unstable against one.", "The values with spin–orbit coupling rest on a further run, with no atom moved. All the others leave it out.", "The hull is built from a list of measured and predicted phases of these elements, in the same method. Most of those were relaxed by a learned potential and then loosely by DFT, which in a few left the potential's cell as it was.", "In our tests the cohesive energies of 22 transition metals missed by 0.4 eV per atom on average, and a compound carries its elements' errors in proportion.", "The states at the Fermi level are averaged over about 0.1 eV.", "The formation energy is relative to grey Sn, bcc Ta and trigonal Se."], "caution": "Some of these results are doubtful; see the notes after them.", "structure": {"cell": {"a": 3.44, "c": 18.432}, "sites": [["Sn", "2a", 0, 0, 0], ["Ta", "2c", "1/3", "2/3", 0.25], ["Se", "4e", 0, 0, 0.1601]], "relaxed_in": "r²SCAN", "before_relaxation": {"source": "a calculated one from the Alexandria database", "space_group": "P6_3/mmc", "cell": {"a": 3.451, "c": 18.707}, "sites": [["Sn", "2a", 0, 0, 0], ["Ta", "2c", "1/3", "2/3", 0.25], ["Se", "4e", 0, 0, 0.1604]]}}, "values": {"formation_energy_eV_per_atom": -0.682, "energy_above_hull_meV_per_atom": 28, "cohesive_energy_eV_per_atom": 4.75, "band_gap_eV": 0.0, "states_at_fermi_level_per_eV_per_atom": 0.3, "unenhanced_sommerfeld_coefficient_mJ_per_K2_per_mol_of_atoms": 0.7, "density_g_per_cm3": 8.04, "volume_Å3_per_atom": 23.61, "magnetic_order": "none", "formation_energy_with_spin_orbit_eV_per_atom": -0.678, "band_gap_with_spin_orbit_eV": 0.0, "states_at_fermi_level_with_spin_orbit_per_eV_per_atom": 0.32, "dimensions_of_bonding": 3, "is_polar": false, "nearest_neighbours_Å": {"Ta–Se": 2.59, "Sn–Se": 2.95}, "neighbours": {"Sn": "2 Se at 2.95 Å (180° apart) and 6 Sn at 3.44 Å", "Ta": "6 Se at 2.59 Å and 6 Ta at 3.44 Å [TaSe₆ trigonal prism]", "Se": "3 Ta at 2.59 Å and 1 Sn at 2.95 Å"}, "lowest_mixture_of_other_formulas": [{"formula": "SnTa4Se8", "space_group": "P6_3/mmc", "share_of_atoms": 0.812, "formation_energy_eV_per_atom": -0.874, "structure_is_by_analogy": true}, {"formula": "Sn", "share_of_atoms": 0.188}], "energy_above_that_mixture_meV_per_atom": 28}, "notes_on_the_results": {"notes": ["Through its 6 Se, Ta shares edges with 6 Ta. That count leaves out Sn.", "Another structure of this formula, one built by analogy with a form of PbTaSe₂, in space group P-6m2, is level with the crystal, and has nearly the same volume.", "The relaxed crystal is itself among the listed phases, one built by analogy with a form of SnTaS₂.", "No lower state came from starting with parallel spins."]}, "run_times": {"relaxation_and_ground_state": ["The learned potential PET-MAD, first guess at the structure, which DFT may not use (8 atoms): 24 s on 4 vCPUs (AMD EPYC).", "r²SCAN single point, 5 runs (8 atoms): from 5 s (200 k-points, light settings) to 15 s (98 k-points, spin-polarised) on 4 vCPUs (AMD EPYC), summing to 50 s.", "r²SCAN relaxation (8 atoms, 242 k-points, 5 steps): 11 s on 4 vCPUs (AMD EPYC).", "r²SCAN relaxation (8 atoms, 588 k-points, 4 steps): 9 s on 16 vCPUs (AMD EPYC).", "r²SCAN single point with band energies (8 atoms, 432 k-points, bands at 135 k-points): 10 s on 16 vCPUs (AMD EPYC).", "r²SCAN single point with density of states (8 atoms, 162 k-points, 1,296-point k-mesh for the density of states): 19 s on 4 vCPUs (AMD EPYC).", "r²SCAN+SOC single point with density of states (8 atoms, 162 k-points, 1,296-point k-mesh for the density of states): 17 s on 16 vCPUs (AMD EPYC).", "Together these used 17 vCPU-minutes."]}}